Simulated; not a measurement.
{"formula": "TiRu4Sn3", "space_group": "I4/mmm", "property": "orbital make-up of the electronic states", "method": {"name": "r²SCAN, with Löwdin's projections of the states", "program": "our DFT code", "known_error": "In our tests on 61 crystals, our DFT code and VASP agreed within 0.05 eV on a centre and 1 point on a share nine times in ten, but another choice of orbitals often changes a share by 10 to 60% of itself, and typically moves a centre by 0.1 eV, or by 0.3 for an early metal's d and 0.7 for a metal's p."}, "notes": ["Our DFT code projects the states on free atoms' orbitals, made orthogonal by Löwdin's method, and our own script averages over energy, so counts and shares are approximate.", "A shell's centre is the mean energy of the middle 80% of its filled states, over all its element's atoms, and its marks are the means around their 10% and 90% points. Its count includes its share of the bonds, so a formally empty shell has one too.", "Energies are from the Fermi level, and states are counted down to −12 eV, or −17 for Ti 3d, Sn 5s and Sn 5p. A shell may have gaps between its marks, so its centre is a mean and needn't be a level. Weight in a distant band can pull a mark far out, and the centre too.", "Densities of states are of both spins, and are converged to about 5%, except beside narrow peaks and in dips. Those at the Fermi level are averaged over about 0.1 eV, so beside a steep edge they take in its tail.", "The rest of the states lies in shells that aren't named, such as most elements' outer s, or in no orbital, as between the atoms. Most metals' empty p shells aren't projected on, so their neighbours' counts and shares take in part of that weight.", "These states are calculated without spin–orbit coupling, which would split Sn 5p."], "values": {"filled_shells": {"Ti 3d": {"electrons_per_atom": 2.7, "centre_eV": -2.93, "lower_mark_eV": -5.2, "upper_mark_eV": -1.1}, "Ru 4d": {"electrons_per_atom": 7.6, "centre_eV": -2.95, "lower_mark_eV": -5.4, "upper_mark_eV": -1.4}, "Sn 5s": {"electrons_per_atom": 1.2, "centre_eV": -9.28, "lower_mark_eV": -11.2, "upper_mark_eV": -5.4}, "Sn 5p": {"electrons_per_atom": 2.6, "centre_eV": -4.86, "lower_mark_eV": -8.1, "upper_mark_eV": -2.2}}, "states_at_the_fermi_level_per_eV_per_atom": 0.13, "mean_states_per_eV_per_atom_in_ranges_from_the_fermi_level": {"−1.5 to 0 eV": 0.37, "−0.3 to 0 eV": 0.11, "0 to 0.3 eV": 0.33, "0 to 1.5 eV": 1.01}, "shares_at_the_fermi_level_percent": {"Ru 4d": 52, "Ti 3d": 17, "Sn 5s": 11, "Sn 5p": 11, "the rest": 8}, "states_at_the_fermi_level_per_eV_per_atom_of_its_element": {"Ti 3d": 0.18, "Ru 4d": 0.13, "Sn 5s": 0.039, "Sn 5p": 0.038}}, "structure": {"cell": {"a": 4.476, "c": 12.647}, "sites": [["Ti", "2a", 0, 0, 0], ["Ru", "8g", 0, 0.5, 0.1233], ["Sn", "2b", 0, 0, 0.5], ["Sn", "4e", 0, 0, 0.2464]], "relaxed_in": "r²SCAN", "starting_structure": "a calculated one from the Alexandria database"}, "ground_state": {"method": "r²SCAN", "program": "our DFT code", "energy_above_hull_meV_per_atom": 52, "magnetic_order": "none"}, "notes_on_the_results": {"notes": ["Within 1.5 eV of the Fermi level the density of states, per eV and atom and averaged over about 0.1 eV, is highest (1.68) at +0.55 eV. It stays above half of that from +0.33 to +0.78 eV. Within 1.5 eV of the Fermi level it is lowest (0.11) at −0.15 eV."]}, "run_times": {"this_property": ["Our DFT code, r²SCAN single point with density of states (8 atoms, 9×9×9 k-mesh, 16×16×16 k-mesh for the density of states): 17 s on 16 vCPUs (AMD EPYC)."]}}